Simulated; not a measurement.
{"series": "Selective deposition: a layer of BuCN [pentanenitrile] on each surface", "what_changes": "the surface", "about": "These values are gathered from the members' own records, and the series may have further members that aren't given here. A pair of members is compared in the methods that have both. The methods disagree on it if two put it in opposite orders, each by more than any stated margin, and it's otherwise too close to tell if one is within that margin. Signs are counted likewise. A percentage is null where the mean size is within the margin. Agreement between methods doesn't show that they're right.", "quantities": [{"quantity": "the energy of adding the first molecule, in eV", "methods_and_checks": [{"for": ["amorphous Al₂O₃ with 7.2 OH per nm²", "amorphous HfO₂ with 6.7 OH per nm²"], "about": "Plane-wave PAW DFT on slabs in the DFT code, with no zero-point terms. Learned potentials proposed the packings, r²SCAN+rVV10 relaxed them, and any other method is a single point on those. Each energy is that of its own equation, and the full layer is by our own criterion. A lower packing may exist. This method's transition states missed our check against measurements: r²SCAN+rVV10 put 18 of 19, mostly of small molecules on silicon and metals, lower against the gas than experiments do, and was off by 0.38 eV on average (76% of their mean size, or 3.7 decades in a rate at 250 °C), and rev-vdW-DF2 by 0.30 eV (59%). A second check judged r²SCAN+rVV10's mean errors by pass marks that we fixed beforehand. Its measurements are mostly of small molecules, and its desorptions mostly of weakly bound ones, near 200 K. The 55 free-energy barriers to desorption from metals were 22% off, mostly too high, which passes, but is no better than guessing one value for all (rev-vdW-DF2 was 30% off, mostly too low, and misses). Without Au and Ag r²SCAN+rVV10's error is 32%, which would miss. The 31 on bare oxides and graphite were 18% off, which passes (rev-vdW-DF2 was 29% off, and misses). The 20 prefactors of desorption were 1.5 decades off, mostly too high, which only just passes, but is no better than guessing one value for all. The 16 free-energy barriers to a first reaction on metals were 26% off, mostly too low, which misses (rev-vdW-DF2 was 26% off, mostly too low, and misses). The 14 free-energy barriers to a layer's decomposition on metals were 51% off, mostly too high, which misses, and is no better than guessing one value for all (rev-vdW-DF2 was 50% off, and misses). The worst was four times too high, in a perfect layer that left its fragments no free site, and 3 more layers gave no value. The 10 chances that a precursor reacts at a collision were 4.2 decades off, too high in 8, which misses, and is no better than guessing one value for all (rev-vdW-DF2 was 4.0 decades off, too high in 8, and misses). About half of those references are our estimates from the dose that saturates a face, whereas the calculation is for its best site. The 12 chances that H₂ or CH₄ reacts at a collision with a metal were 1.6 decades off, too high in 12, which passes (rev-vdW-DF2 was 1.0 decades off, too high in 10, and passes). The 43 full layers' densities were 27% off, which misses. On metals the outcome was right for 42 of 43 molecules that react on heating, and 18 of 27 that leave whole, which misses. Another 5 of its slowest cases hadn't ended. No rate was checked for a precursor of Mo, Ru or Hf, on a native oxide, or for any precursor on a layer. These are calculated steps on ideal slabs, and no forecast of whether or where a film grows, even where the methods agree. A rule that we built on such steps called 22 of 50 published cases of selective deposition rightly (44%), where always saying “no selectivity” gets 25."}, {"for": ["bare Cu(111)", "bare Mo(110)", "bare Ru(0001)", "bare TiN(100)", "bare W(110)"], "about": "Plane-wave PAW DFT on slabs in the DFT code, with no zero-point terms. Learned potentials proposed the packings, r²SCAN+rVV10 relaxed them, and any other method is a single point on those. Each energy is that of its own equation, and the full layer is by our own criterion. A lower packing may exist. This method's transition states missed our check against measurements: r²SCAN+rVV10 put 18 of 19, mostly of small molecules on silicon and metals, lower against the gas than experiments do, and was off by 0.38 eV on average (76% of their mean size, or 3.7 decades in a rate at 250 °C), and rev-vdW-DF2 by 0.30 eV (59%). A second check judged r²SCAN+rVV10's mean errors by pass marks that we fixed beforehand. Its measurements are mostly of small molecules, and its desorptions mostly of weakly bound ones, near 200 K. The 55 free-energy barriers to desorption from metals were 22% off, mostly too high, which passes, but is no better than guessing one value for all (rev-vdW-DF2 was 30% off, mostly too low, and misses). Without Au and Ag r²SCAN+rVV10's error is 32%, which would miss. The 31 on bare oxides and graphite were 18% off, which passes (rev-vdW-DF2 was 29% off, and misses). The 20 prefactors of desorption were 1.5 decades off, mostly too high, which only just passes, but is no better than guessing one value for all. The 16 free-energy barriers to a first reaction on metals were 26% off, mostly too low, which misses (rev-vdW-DF2 was 26% off, mostly too low, and misses). The 14 free-energy barriers to a layer's decomposition on metals were 51% off, mostly too high, which misses, and is no better than guessing one value for all (rev-vdW-DF2 was 50% off, and misses). The worst was four times too high, in a perfect layer that left its fragments no free site, and 3 more layers gave no value. The 10 chances that a precursor reacts at a collision were 4.2 decades off, too high in 8, which misses, and is no better than guessing one value for all (rev-vdW-DF2 was 4.0 decades off, too high in 8, and misses). About half of those references are our estimates from the dose that saturates a face, whereas the calculation is for its best site. The 12 chances that H₂ or CH₄ reacts at a collision with a metal were 1.6 decades off, too high in 12, which passes (rev-vdW-DF2 was 1.0 decades off, too high in 10, and passes). The 43 full layers' densities were 27% off, which misses. On metals the outcome was right for 42 of 43 molecules that react on heating, and 18 of 27 that leave whole, which misses. Another 5 of its slowest cases hadn't ended. No rate was checked for a precursor of Mo, Ru or Hf, on a native oxide, or for any precursor on a layer. The agreement is also counted without RPBE, for lack of a dispersion term. These are calculated steps on ideal slabs, and no forecast of whether or where a film grows, even where the methods agree. A rule that we built on such steps called 22 of 50 published cases of selective deposition rightly (44%), where always saying “no selectivity” gets 25."}], "members": [{"member": "amorphous Al₂O₃ with 7.2 OH per nm²", "note": "BuCN + H* → C₅H₁₀N*, up to 4.5 per nm². Its own record lists a doubt.", "r²SCAN+rVV10": -1.14, "rev-vdW-DF2": -1.03, "optB88-vdW": -1.16, "HSE06-D3(BJ)": -1.2, "ωB97M-V": -1.0}, {"member": "amorphous HfO₂ with 6.7 OH per nm²", "note": "BuCN + H* → C₅H₁₀N*, up to 3.3 per nm². Its own record lists a doubt.", "r²SCAN+rVV10": -1.43, "rev-vdW-DF2": -1.19, "optB88-vdW": -1.28, "HSE06-D3(BJ)": -1.46, "ωB97M-V": -1.27}, {"member": "bare Cu(111)", "note": "BuCN → C₅H₈N* + ½ H₂ (scission of one of its C–H bonds), up to 6.1 per nm². Its own record lists a doubt.", "r²SCAN+rVV10": -0.04, "rev-vdW-DF2": 0.28, "optB88-vdW": 0.23, "RPBE": 1.43}, {"member": "bare Mo(110)", "note": "BuCN → C₅H₈N* + ½ H₂ (scission of one of its C–H bonds), up to 2.6 per nm².", "r²SCAN+rVV10": -3.58, "rev-vdW-DF2": -3.32, "optB88-vdW": -3.14, "RPBE": -1.52}, {"member": "bare Ru(0001)", "note": "BuCN → C₅H₈N* + ½ H₂ (scission of one of its C–H bonds), up to 2.5 per nm².", "r²SCAN+rVV10": -1.81, "rev-vdW-DF2": -1.51, "optB88-vdW": -1.31, "RPBE": 0.33}, {"member": "bare TiN(100)", "note": "BuCN → C₅H₈N* + ½ H₂ (scission of one of its C–H bonds on the face's metal atoms), up to 2.8 per nm².", "r²SCAN+rVV10": -1.24, "rev-vdW-DF2": -0.95, "optB88-vdW": -1.12, "RPBE": 0.27}, {"member": "bare W(110)", "note": "BuCN → C₅H₈N* + ½ H₂ (scission of one of its C–H bonds), up to 2.7 per nm².", "r²SCAN+rVV10": -3.46, "rev-vdW-DF2": -3.03, "optB88-vdW": -2.81, "RPBE": -1.29}], "agreement": {"margin": 0.03, "all methods but RPBE": {"on_each_member's_sign": {"agree": 6, "disagree": 1}, "on_each_pair's_order": {"agree": 19, "disagree": 1, "too_close_to_tell": 1}}, "all methods": {"on_each_member's_sign": {"agree": 4, "disagree": 3}, "on_each_pair's_order": {"agree": 18, "disagree": 2, "too_close_to_tell": 1}}, "rev-vdW-DF2 against r²SCAN+rVV10": {"on_each_member's_sign": {"agree": 6, "disagree": 1}, "on_each_pair's_order": {"agree": 20, "disagree": 1}, "mean_difference": 0.279, "mean_absolute_difference_as_percent_of_the_mean_size": 15.4, "mean_absolute_difference_in_changes_between_members_as_percent_of_their_mean_size": 7.3}, "optB88-vdW against r²SCAN+rVV10": {"on_each_member's_sign": {"agree": 6, "disagree": 1}, "on_each_pair's_order": {"agree": 19, "disagree": 1, "too_close_to_tell": 1}, "mean_difference": 0.301, "mean_absolute_difference_as_percent_of_the_mean_size": 16.9, "mean_absolute_difference_in_changes_between_members_as_percent_of_their_mean_size": 19.3}, "HSE06-D3(BJ) against r²SCAN+rVV10": {"on_each_member's_sign": {"agree": 2, "disagree": 0}, "on_each_pair's_order": {"agree": 1, "disagree": 0}, "mean_difference": -0.045, "mean_absolute_difference_as_percent_of_the_mean_size": 3.5, "mean_absolute_difference_in_changes_between_members_as_percent_of_their_mean_size": 10.3}, "ωB97M-V against r²SCAN+rVV10": {"on_each_member's_sign": {"agree": 2, "disagree": 0}, "on_each_pair's_order": {"agree": 1, "disagree": 0}, "mean_difference": 0.15, "mean_absolute_difference_as_percent_of_the_mean_size": 11.7, "mean_absolute_difference_in_changes_between_members_as_percent_of_their_mean_size": 6.9}, "RPBE against r²SCAN+rVV10": {"on_each_member's_sign": {"agree": 2, "disagree": 3}, "on_each_pair's_order": {"agree": 9, "disagree": 1}, "mean_difference": 1.87, "mean_absolute_difference_as_percent_of_the_mean_size": 92.3, "mean_absolute_difference_in_changes_between_members_as_percent_of_their_mean_size": 21.8}}}, {"quantity": "the mean energy of adding a molecule, up to the full layer, in eV", "methods_and_checks": [{"for": ["amorphous Al₂O₃ with 7.2 OH per nm²", "amorphous HfO₂ with 6.7 OH per nm²"], "about": "Plane-wave PAW DFT on slabs in the DFT code, with no zero-point terms. Learned potentials proposed the packings, r²SCAN+rVV10 relaxed them, and any other method is a single point on those. Each energy is that of its own equation, and the full layer is by our own criterion. A lower packing may exist. This method's transition states missed our check against measurements: r²SCAN+rVV10 put 18 of 19, mostly of small molecules on silicon and metals, lower against the gas than experiments do, and was off by 0.38 eV on average (76% of their mean size, or 3.7 decades in a rate at 250 °C), and rev-vdW-DF2 by 0.30 eV (59%). A second check judged r²SCAN+rVV10's mean errors by pass marks that we fixed beforehand. Its measurements are mostly of small molecules, and its desorptions mostly of weakly bound ones, near 200 K. The 55 free-energy barriers to desorption from metals were 22% off, mostly too high, which passes, but is no better than guessing one value for all (rev-vdW-DF2 was 30% off, mostly too low, and misses). Without Au and Ag r²SCAN+rVV10's error is 32%, which would miss. The 31 on bare oxides and graphite were 18% off, which passes (rev-vdW-DF2 was 29% off, and misses). The 20 prefactors of desorption were 1.5 decades off, mostly too high, which only just passes, but is no better than guessing one value for all. The 16 free-energy barriers to a first reaction on metals were 26% off, mostly too low, which misses (rev-vdW-DF2 was 26% off, mostly too low, and misses). The 14 free-energy barriers to a layer's decomposition on metals were 51% off, mostly too high, which misses, and is no better than guessing one value for all (rev-vdW-DF2 was 50% off, and misses). The worst was four times too high, in a perfect layer that left its fragments no free site, and 3 more layers gave no value. The 10 chances that a precursor reacts at a collision were 4.2 decades off, too high in 8, which misses, and is no better than guessing one value for all (rev-vdW-DF2 was 4.0 decades off, too high in 8, and misses). About half of those references are our estimates from the dose that saturates a face, whereas the calculation is for its best site. The 12 chances that H₂ or CH₄ reacts at a collision with a metal were 1.6 decades off, too high in 12, which passes (rev-vdW-DF2 was 1.0 decades off, too high in 10, and passes). The 43 full layers' densities were 27% off, which misses. On metals the outcome was right for 42 of 43 molecules that react on heating, and 18 of 27 that leave whole, which misses. Another 5 of its slowest cases hadn't ended. No rate was checked for a precursor of Mo, Ru or Hf, on a native oxide, or for any precursor on a layer. These are calculated steps on ideal slabs, and no forecast of whether or where a film grows, even where the methods agree. A rule that we built on such steps called 22 of 50 published cases of selective deposition rightly (44%), where always saying “no selectivity” gets 25."}, {"for": ["bare Cu(111)", "bare Mo(110)", "bare Ru(0001)", "bare TiN(100)", "bare W(110)"], "about": "Plane-wave PAW DFT on slabs in the DFT code, with no zero-point terms. Learned potentials proposed the packings, r²SCAN+rVV10 relaxed them, and any other method is a single point on those. Each energy is that of its own equation, and the full layer is by our own criterion. A lower packing may exist. This method's transition states missed our check against measurements: r²SCAN+rVV10 put 18 of 19, mostly of small molecules on silicon and metals, lower against the gas than experiments do, and was off by 0.38 eV on average (76% of their mean size, or 3.7 decades in a rate at 250 °C), and rev-vdW-DF2 by 0.30 eV (59%). A second check judged r²SCAN+rVV10's mean errors by pass marks that we fixed beforehand. Its measurements are mostly of small molecules, and its desorptions mostly of weakly bound ones, near 200 K. The 55 free-energy barriers to desorption from metals were 22% off, mostly too high, which passes, but is no better than guessing one value for all (rev-vdW-DF2 was 30% off, mostly too low, and misses). Without Au and Ag r²SCAN+rVV10's error is 32%, which would miss. The 31 on bare oxides and graphite were 18% off, which passes (rev-vdW-DF2 was 29% off, and misses). The 20 prefactors of desorption were 1.5 decades off, mostly too high, which only just passes, but is no better than guessing one value for all. The 16 free-energy barriers to a first reaction on metals were 26% off, mostly too low, which misses (rev-vdW-DF2 was 26% off, mostly too low, and misses). The 14 free-energy barriers to a layer's decomposition on metals were 51% off, mostly too high, which misses, and is no better than guessing one value for all (rev-vdW-DF2 was 50% off, and misses). The worst was four times too high, in a perfect layer that left its fragments no free site, and 3 more layers gave no value. The 10 chances that a precursor reacts at a collision were 4.2 decades off, too high in 8, which misses, and is no better than guessing one value for all (rev-vdW-DF2 was 4.0 decades off, too high in 8, and misses). About half of those references are our estimates from the dose that saturates a face, whereas the calculation is for its best site. The 12 chances that H₂ or CH₄ reacts at a collision with a metal were 1.6 decades off, too high in 12, which passes (rev-vdW-DF2 was 1.0 decades off, too high in 10, and passes). The 43 full layers' densities were 27% off, which misses. On metals the outcome was right for 42 of 43 molecules that react on heating, and 18 of 27 that leave whole, which misses. Another 5 of its slowest cases hadn't ended. No rate was checked for a precursor of Mo, Ru or Hf, on a native oxide, or for any precursor on a layer. The agreement is also counted without RPBE, for lack of a dispersion term. These are calculated steps on ideal slabs, and no forecast of whether or where a film grows, even where the methods agree. A rule that we built on such steps called 22 of 50 published cases of selective deposition rightly (44%), where always saying “no selectivity” gets 25."}], "members": [{"member": "amorphous Al₂O₃ with 7.2 OH per nm²", "note": "BuCN + H* → C₅H₁₀N*, up to 4.5 per nm². Its own record lists a doubt.", "r²SCAN+rVV10": -1.16, "rev-vdW-DF2": -1.03, "optB88-vdW": -1.18, "HSE06-D3(BJ)": -1.21, "ωB97M-V": -1.06}, {"member": "amorphous HfO₂ with 6.7 OH per nm²", "note": "BuCN + H* → C₅H₁₀N*, up to 3.3 per nm². Its own record lists a doubt.", "r²SCAN+rVV10": -1.41, "rev-vdW-DF2": -1.23, "optB88-vdW": -1.37, "HSE06-D3(BJ)": -1.48, "ωB97M-V": -1.28}, {"member": "bare Cu(111)", "note": "BuCN → C₅H₈N* + ½ H₂ (scission of one of its C–H bonds), up to 6.1 per nm². Its own record lists a doubt.", "r²SCAN+rVV10": 0.01, "rev-vdW-DF2": 0.23, "optB88-vdW": 0.09, "RPBE": 1.5}, {"member": "bare Mo(110)", "note": "BuCN → C₅H₈N* + ½ H₂ (scission of one of its C–H bonds), up to 2.6 per nm².", "r²SCAN+rVV10": -3.13, "rev-vdW-DF2": -2.85, "optB88-vdW": -2.7}, {"member": "bare Ru(0001)", "note": "BuCN → C₅H₈N* + ½ H₂ (scission of one of its C–H bonds), up to 2.5 per nm².", "r²SCAN+rVV10": -1.5, "rev-vdW-DF2": -1.24, "optB88-vdW": -1.1, "RPBE": 0.71}, {"member": "bare TiN(100)", "note": "BuCN → C₅H₈N* + ½ H₂ (scission of one of its C–H bonds on the face's metal atoms), up to 2.8 per nm².", "r²SCAN+rVV10": -1.27, "rev-vdW-DF2": -1.01, "optB88-vdW": -1.22, "RPBE": 0.35}, {"member": "bare W(110)", "note": "BuCN → C₅H₈N* + ½ H₂ (scission of one of its C–H bonds), up to 2.7 per nm².", "r²SCAN+rVV10": -3.3, "rev-vdW-DF2": -2.94, "optB88-vdW": -2.79, "RPBE": -1.03}], "agreement": {"margin": 0.03, "all methods but RPBE": {"on_each_member's_sign": {"agree": 6, "disagree": 0, "too_close_to_tell": 1}, "on_each_pair's_order": {"agree": 17, "disagree": 3, "too_close_to_tell": 1}}, "all methods": {"on_each_member's_sign": {"agree": 4, "disagree": 2, "too_close_to_tell": 1}, "on_each_pair's_order": {"agree": 17, "disagree": 3, "too_close_to_tell": 1}}, "rev-vdW-DF2 against r²SCAN+rVV10": {"on_each_member's_sign": {"agree": 6, "disagree": 0, "too_close_to_tell": 1}, "on_each_pair's_order": {"agree": 19, "disagree": 0, "too_close_to_tell": 2}, "mean_difference": 0.241, "mean_absolute_difference_as_percent_of_the_mean_size": 14.3, "mean_absolute_difference_in_changes_between_members_as_percent_of_their_mean_size": 6.6}, "optB88-vdW against r²SCAN+rVV10": {"on_each_member's_sign": {"agree": 6, "disagree": 0, "too_close_to_tell": 1}, "on_each_pair's_order": {"agree": 18, "disagree": 3}, "mean_difference": 0.213, "mean_absolute_difference_as_percent_of_the_mean_size": 13.0, "mean_absolute_difference_in_changes_between_members_as_percent_of_their_mean_size": 19.3}, "HSE06-D3(BJ) against r²SCAN+rVV10": {"on_each_member's_sign": {"agree": 2, "disagree": 0}, "on_each_pair's_order": {"agree": 1, "disagree": 0}, "mean_difference": -0.06, "mean_absolute_difference_as_percent_of_the_mean_size": 4.7, "mean_absolute_difference_in_changes_between_members_as_percent_of_their_mean_size": 8.0}, "ωB97M-V against r²SCAN+rVV10": {"on_each_member's_sign": {"agree": 2, "disagree": 0}, "on_each_pair's_order": {"agree": 1, "disagree": 0}, "mean_difference": 0.115, "mean_absolute_difference_as_percent_of_the_mean_size": 8.9, "mean_absolute_difference_in_changes_between_members_as_percent_of_their_mean_size": 12.0}, "RPBE against r²SCAN+rVV10": {"on_each_member's_sign": {"agree": 1, "disagree": 2, "too_close_to_tell": 1}, "on_each_pair's_order": {"agree": 5, "disagree": 1}, "mean_difference": 1.9, "mean_absolute_difference_as_percent_of_the_mean_size": 124.8, "mean_absolute_difference_in_changes_between_members_as_percent_of_their_mean_size": 28.8}}}]}